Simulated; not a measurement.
{"formula": "ZnAl2Se4", "space_group": "I-4", "property": "Bader charges", "method": {"name": "r²SCAN, with Bader's analysis of the density", "program": "our DFT code", "known_error": "In our tests on over 100 crystals, our DFT code's and VASP's mean charges of an element differed by 0.01 e in the median, and by about 0.3 e at most, in perchlorates, where our DFT code's match a calculation with all the electrons."}, "notes": ["A Bader charge is not an oxidation state: in a salt it's usually smaller, and in an alloy it also counts how the atoms share the space.", "Our own script averages the atoms' charges, and gives any maximum of the density on a bond between two like atoms of a non-metal or metalloid to those atoms.", "The remaining notes are on the crystal's structure and ground state.", "The gap in r²SCAN is typically 20 to 30% too narrow, by our tests."], "caution": "The crystal's structure or ground state is in some doubt; see the notes after the results.", "structure": {"cell": {"a": 5.57, "c": 10.905}, "sites": [["Zn", "2a", 0, 0, 0], ["Al", "2b", 0, 0, 0.5], ["Al", "2c", 0, 0.5, 0.25], ["Se", "8g", 0.2384, 0.2514, 0.6313]], "relaxed_in": "r²SCAN", "starting_structure": "a measured one from the Crystallography Open Database"}, "values": {"mean_charges_e": {"Zn": 0.83, "Al": 2.22, "Se": -1.32}, "mean_basin_volumes_Å3": {"Zn": 14.7, "Al": 6.3, "Se": 35.5}}, "ground_state": {"method": "r²SCAN", "program": "our DFT code", "energy_above_hull_meV_per_atom": 0, "magnetic_order": "none"}, "notes_on_the_results": {"notes": ["The remaining notes are on the crystal's structure and ground state.", "Only estimates put some other structures of this formula higher, so one may still be lower. They rest partly on a stored DFT result in our DFT code's r²SCAN+rVV10, shifted by a fit to the scale of our DFT code's r²SCAN, and partly on a structure that a learned potential relaxed, and DFT didn't."]}, "run_times": {"this_property": ["Our DFT code, r²SCAN single point with Bader charges (7 atoms, 245 k-points): 9 s on 4 vCPUs (AMD EPYC)."]}}